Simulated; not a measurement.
{"material": "amorphous Zr₄₇Si₂₉Y₂₄ oxide", "nominal_atomic_percent": {"O": 65.28, "Si": 10.07, "Y": 8.33, "Zr": 16.32}, "how_its_cells_were_made": "The learned potential PET-MAD-S 1.6 cooled 6 melts of about 98 atoms (starting temperature 4100 to 4400 K) at 90 to 97 K/ps, with its pressure corrected to DFT's, to 45% of their starting temperature, and then to 300 K in a few ps. VASP, in r²SCAN+rVV10 without spin, then relaxed each glass's atoms and volume at 0 K. Springs kept the hot anions from pairing. So fast a quench leaves more disorder than a real glass has, and the composition may really crystallise or unmix.", "cell": "Number 2 of 6. One cell's values scatter about the glass's.", "atoms_in_the_cell": {"O": 64, "Si": 10, "Y": 8, "Zr": 16}, "structure": {"method": "A learned potential's quench, last relaxed in r²SCAN+rVV10 by our DFT code.", "cubic_cell_side_angstrom": 10.817, "positions_angstrom": {"O": [[4.43, 9.71, 8.9], [5.39, 4.93, 6.98], [0.11, 10.46, 5.87], [5.59, 0.11, 2.05], [10.13, 9.87, 3.16], [2.01, 4.02, 8.13], [8.45, 10.14, 4.96], [2.11, 7.77, 5.32], [3.35, 5.51, 4.35], [8.54, 2.68, 5.98], [0.86, 0.81, 1.82], [6.72, 1.42, 9.58], [4.15, 2.3, 8.21], [6.03, 2.4, 6.07], [10.8, 9.48, 8.42], [8.49, 6.43, 10.12], [6.12, 3.83, 3.86], [5.89, 10.76, 6.6], [2.19, 9.0, 2.8], [5.95, 9.07, 4.27], [8.0, 7.83, 3.58], [10.27, 0.4, 9.95], [6.42, 6.91, 8.35], [0.59, 6.14, 7.36], [1.26, 3.29, 2.31], [7.26, 1.23, 3.77], [0.35, 7.3, 2.13], [7.11, 9.27, 9.15], [1.41, 7.27, 10.26], [4.19, 1.15, 10.81], [9.97, 8.63, 0.36], [0.15, 4.96, 10.13], [8.64, 0.23, 7.58], [5.58, 4.72, 9.64], [9.73, 2.42, 1.19], [8.27, 3.77, 9.83], [10.18, 8.1, 5.17], [9.14, 7.74, 8.0], [2.23, 8.7, 7.62], [10.24, 2.29, 3.83], [8.09, 10.74, 0.42], [0.77, 5.73, 4.21], [1.99, 9.89, 0.04], [4.02, 3.48, 2.45], [6.41, 3.07, 0.98], [3.81, 6.45, 8.73], [1.75, 1.35, 8.38], [8.19, 5.42, 7.04], [6.48, 8.58, 1.34], [3.38, 10.15, 5.62], [9.97, 2.36, 8.6], [4.36, 7.45, 2.75], [7.3, 7.9, 6.24], [2.61, 5.5, 1.64], [8.81, 4.55, 4.47], [4.52, 7.97, 6.51], [2.71, 2.56, 6.14], [4.28, 8.05, 0.2], [4.34, 1.24, 4.05], [9.02, 5.48, 1.61], [2.74, 3.37, 0.14], [0.04, 3.68, 6.07], [6.25, 6.21, 4.6], [5.8, 5.98, 1.34]], "Si": [[3.11, 8.65, 6.24], [7.85, 6.93, 7.48], [2.64, 3.87, 1.7], [5.23, 5.73, 8.38], [2.62, 2.59, 7.77], [6.8, 7.75, 4.66], [0.05, 2.18, 2.31], [9.99, 9.69, 4.78], [9.72, 3.31, 5.0], [5.27, 7.54, 1.36]], "Y": [[5.85, 10.31, 10.69], [7.66, 9.99, 2.71], [1.86, 4.93, 5.92], [4.14, 9.89, 3.42], [9.96, 4.44, 8.24], [2.28, 5.3, 9.89], [1.97, 1.2, 10.62], [9.61, 6.37, 3.58]], "Zr": [[7.58, 0.87, 5.92], [7.49, 5.02, 0.32], [4.9, 5.31, 3.21], [10.26, 6.53, 0.29], [6.87, 4.24, 5.7], [2.85, 8.52, 9.65], [8.75, 1.81, 10.31], [5.78, 2.05, 2.72], [5.79, 9.07, 7.65], [10.62, 0.6, 7.78], [9.06, 9.49, 9.62], [0.27, 8.02, 7.0], [5.28, 2.61, 10.01], [2.1, 6.91, 3.27], [4.34, 1.27, 5.99], [0.63, 9.45, 1.62]]}}, "density": {"method": "The volume that VASP's r²SCAN+rVV10 gave after the learned potential's quench.", "known_error": "It was 4% from the measured density (root mean square) in 45 oxide glasses and dense films.", "g_per_cm3": 4.56}, "thermal_conductivity": {"method": "Calculated by the harmonic theory of Allen and Feldman, in r²SCAN+rVV10 without spin, by our plane-wave PAW DFT code. That relaxed the cell's atoms again at its volume, to 0.003 eV/Å, and found its force constants by perturbation theory, at 500 eV and Γ. They were interpolated to 4×4×4 wavevectors, with the long-ranged forces of the Born charges. A mode's diffusivity sums its couplings to the others by the heat flux, and we gave that sum's delta function a Gaussian's standard deviation of 1.2 meV, which is four spacings of the lower half of the modes. The modes have Bose–Einstein statistics, and the structure is frozen at every temperature. Anharmonicity, the long free paths of sound waves, any electrons' heat and a film's interfaces are left out.", "known_error": "It usually reads low, and it failed its check on films. For about 55 bulk oxide glasses at room temperature, it gave a median 0.8 of the measured value, and 0.65 to 1.1 for eight in ten. About a quarter of those were measured as diffusivities, which we multiplied by our own heat capacities. For 19 oxide and nitride films the median was 0.8 too, but that range was 0.5 to 1.6, and it predicted the changes between one laboratory's films no better than assuming none. In–Zn and In–Ga–Zn oxides read 0.45 to 0.75, and no oxide of Hf or Zr could be checked. Other temperatures are nearly unchecked, and the cold values can be much lower still, as Si₃N₄'s was at 100 K.", "at_300_k_w_per_m_k": 0.853, "along_x_y_and_z_at_300_k_w_per_m_k": [0.854, 0.906, 0.798], "by_temperature_w_per_m_k": {"100 K": 0.433, "150 K": 0.597, "200 K": 0.712, "250 K": 0.794, "300 K": 0.853, "400 K": 0.927, "500 K": 0.97, "600 K": 0.997}}, "dielectric_response": {"method": "Perturbation theory in r²SCAN+rVV10 by our DFT code, on a shifted 2×2×2 mesh, with the ions' part from the harmonic modes at Γ. One soft mode can dominate that part in a cell.", "known_error": "These weren't themselves checked against measurements. In 356 oxide cells both constants were a median 2% above those of a method in VASP, whose static constant erred by about 25% against measured oxides. That one was 1.6 to 1.8 times too high for five of nine films with much La or Zr, and only 0.4 to 0.6 of the four highest measured constants, those of Nb₂O₅, SrTa₂O₆, LaLuO₃ and a bismuth borate.", "electronic_dielectric_constant": 3.74, "static_dielectric_constant": 15.6, "mean_born_charges_e": {"O": -2.25, "Si": 3.47, "Y": 3.84, "Zr": 4.9}}, "run_times": ["r²SCAN+rVV10 relaxation, perturbation theory with a field and Allen–Feldman sums in our DFT code (98 atoms): 531 s on 16 vCPUs (AMD EPYC)."]}